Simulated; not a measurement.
{"formula": "MgPt3O6", "space_group": "Cmmm", "property": "phonon spectrum", "method": {"name": "harmonic phonons by finite displacements in r²SCAN", "program": "The DFT code for the forces and phonopy 4.13 for the interpolation, with our own scripts for the force constants and sums", "known_error": "In our tests of r²SCAN on insulators without moments, the highest optical frequency at Γ, without any longitudinal shift, was typically 1.3% from the measured one (91 crystals) and the entropy at 298 K 1.2% (62), with nine in ten within about 6 and 4%, but one soft polar mode was 30% too low."}, "notes": ["The force constants are from frozen waves at 9 distinct wavevectors, on a superlattice that is at least 12 Å across.", "The LO–TO splitting is from Born charges and ε∞ found by perturbation theory with r²SCAN.", "The sums over the modes are given whether or not the crystal survives to each temperature, and leave out anharmonicity and thermal expansion.", "An instability between the calculated wavevectors could be missed, as could a weak one to a uniform strain.", "The Debye temperature is that of a Debye spectrum with the same mean frequency, and can lie far from the usual one, which rests on the sound waves.", "The dispersion's lines are in the reciprocal axes of the conventional cell, and run from Γ up to the wave that doubles the primitive cell. A point with * is interpolated, which is least sure for the lowest branches, and can make a real mode imaginary. At ζ = 0 the longitudinal modes have their shift for that direction.", "Wavevectors q are in the reciprocal axes of the conventional cell. After ≡ comes the shortest equivalent one.", "The values leave out spin–orbit coupling."], "caution": "The crystal's structure or ground state is in some doubt; see the notes after the results.", "structure": {"cell": {"a": 7.095, "b": 9.909, "c": 3.187}, "sites": [["Mg", "2a", 0, 0, 0], ["Pt", "2b", 0.5, 0, 0], ["Pt", "4f", 0.25, 0.25, 0.5], ["O", "4j", 0, 0.1482, 0.5], ["O", "8p", 0.2129, 0.3727, 0]], "relaxed_in": "r²SCAN", "starting_structure": "a calculated one from the Materials Project"}, "values": {"has_imaginary_modes": false, "highest_frequency_cm-1": 777, "optical_frequencies_at_gamma_cm-1": [132, 142, 147, 148, 176, 216, 225, 240, 276, 314, 317, 383, 410, 439, 501, 531, 542, 544, 558, 618, 621, 623, 631, 705, 708, 733, 739], "frequencies_at_zone_boundary_cm-1": {"q = (1, 0, 0) ≡ (0, 1, 0)": [48, 56, 117, 122, 130, 152, 155, 176, 194, 196, 210, 252, 357, 369, 390, 440, 450, 468, 469, 554, 565, 585, 589, 595, 597, 637, 691, 720, 730, 757], "q = (1/2, 1/2, 0)": [69, 87, 91, 92, 126, 142, 152, 174, 199, 216, 230, 273, 325, 359, 385, 399, 453, 470, 496, 546, 561, 565, 590, 626, 628, 650, 700, 715, 727, 751], "q = (1, 0, 1/2)": [103, 134, 162, 164, 165, 175, 192, 203, 227, 271, 272, 313, 316, 353, 406, 426, 466, 506, 537, 554, 555, 556, 562, 597, 620, 635, 654, 689, 730, 753], "q = (1/2, 1/2, 1/2)": [118, 129, 148, 165, 165, 170, 187, 205, 210, 258, 270, 308, 350, 377, 428, 438, 442, 482, 494, 518, 533, 567, 582, 596, 629, 645, 654, 671, 743, 765], "q = (0, 0, 1/2)": [128, 136, 144, 156, 158, 163, 189, 214, 220, 254, 262, 298, 364, 413, 425, 440, 459, 473, 504, 515, 517, 525, 581, 608, 616, 631, 645, 669, 747, 777]}, "dispersion_cm-1": {"(ζ, 0, 0)": {"ζ = 0": [0, 0, 0, 132, 142, 147, 156, 182, 216, 225, 240, 276, 314, 317, 383, 410, 439, 501, 536, 542, 544, 558, 621, 623, 631, 660, 705, 708, 737, 739], "ζ = 1/2*": [64, 66, 95, 117, 123, 134, 138, 192, 208, 217, 221, 271, 320, 358, 385, 414, 438, 478, 494, 545, 559, 561, 606, 615, 623, 658, 696, 721, 724, 751], "ζ = 1": [48, 56, 117, 122, 130, 152, 155, 176, 194, 196, 210, 252, 357, 369, 390, 440, 450, 468, 469, 554, 565, 585, 589, 595, 597, 637, 691, 720, 730, 757]}, "(0, ζ, 0)": {"ζ = 0": [0, 0, 0, 132, 142, 148, 156, 176, 216, 225, 240, 297, 314, 317, 383, 410, 442, 501, 531, 544, 553, 558, 618, 621, 623, 631, 708, 717, 733, 739], "ζ = 1/2*": [30, 54, 96, 122, 125, 138, 167, 168, 203, 209, 229, 276, 335, 365, 373, 402, 457, 480, 507, 546, 559, 576, 606, 606, 617, 631, 702, 714, 732, 751], "ζ = 1": [48, 56, 117, 122, 130, 152, 155, 176, 194, 196, 210, 252, 357, 369, 390, 440, 450, 468, 469, 554, 565, 585, 589, 595, 597, 637, 691, 720, 730, 757]}, "(0, 0, ζ)": {"ζ = 0": [0, 0, 0, 132, 147, 148, 151, 176, 216, 227, 240, 276, 314, 317, 383, 417, 439, 501, 531, 542, 544, 558, 618, 621, 623, 675, 705, 708, 733, 739], "ζ = 1/4": [64, 70, 117, 153, 160, 174, 186, 195, 199, 228, 246, 297, 327, 370, 396, 432, 467, 496, 503, 520, 541, 546, 605, 616, 637, 647, 671, 697, 727, 758], "ζ = 1/2": [128, 136, 144, 156, 158, 163, 189, 214, 220, 254, 262, 298, 364, 413, 425, 440, 459, 473, 504, 515, 517, 525, 581, 608, 616, 631, 645, 669, 747, 777]}}, "density_of_states": {"bin_width_cm-1": 40, "percent_of_modes": [0, 2, 5, 10, 9, 7, 5, 2, 4, 4, 5, 6, 4, 7, 5, 8, 5, 4, 6, 1]}, "mean_frequency_cm-1": 401, "mean_frequency_by_element_cm-1": {"Mg": 240, "Pt": 193, "O": 533}, "debye_temperature_of_the_mean_frequency_K": 770, "widest_gap_cm-1": 0, "zero_point_energy_meV_per_atom": 74.6, "vibrational_free_energy_meV_per_atom": {"50 K": 75, "100 K": 73, "200 K": 66, "298 K": 51, "600 K": -27, "1000 K": -185}, "vibrational_entropy_J_per_K_mol_atoms": {"50 K": 1.0, "100 K": 4.0, "200 K": 10.9, "298 K": 17.2, "600 K": 31.7, "1000 K": 43.7}, "isochoric_heat_capacity_J_per_K_mol_atoms": {"50 K": 2.4, "100 K": 6.7, "200 K": 13.6, "298 K": 17.9, "600 K": 22.7, "1000 K": 24.1}, "isochoric_specific_heat_at_298_K_J_per_g_K": 0.254, "mean_on_site_force_constant_N_per_m": {"Mg": 91, "Pt": 597, "O": 289}, "rms_displacement_along_one_axis_at_298_K_Å": {"Mg": 0.09, "Pt": 0.05, "O": 0.066}, "rms_displacement_along_one_axis_at_0_K_Å": {"Mg": 0.057, "Pt": 0.024, "O": 0.048}, "rms_displacement_by_axis_at_298_K_Å": {"Mg": {"a": 0.11, "b": 0.083, "c": 0.072}, "Pt": {"a": 0.048, "b": 0.05, "c": 0.052}, "O": {"a": 0.065, "b": 0.066, "c": 0.068}}}, "ground_state": {"method": "r²SCAN", "program": "dft", "energy_above_hull_meV_per_atom": 0, "magnetic_order": "none"}, "notes_on_the_results": {"notes": ["The optical frequencies at Γ are without the shift of the longitudinal modes, which takes none above the highest.", "The zone's boundary is listed only where a wave doubles the cell. The softest mode there has 84% of its kinetic energy on Pt and 16% on O, and moves the atoms mostly along c.", "The spectrum has no gap wider than 6 cm⁻¹.", "The remaining notes are on the crystal's structure and ground state.", "In our tests on compounds of Rh, Ir, Pd, Pt or Au with oxygen or a halogen, so narrow a gap in r²SCAN was typically 45 to 65% narrower than HSE06's, which may itself be too wide."]}, "run_times": {"this_property": ["r²SCAN single point (10 atoms, 576 k-points): 21 s on 4 vCPUs (AMD EPYC).", "r²SCAN single point, 66 runs: from 16 s (10 atoms, 576 k-points) to 1.7 min (40 atoms, 144 k-points) on 16 vCPUs, summing to 48 min.", "r²SCAN DFPT permittivity and Born charges with their ground state (10 atoms, 336 k-points, 1,344-point k-mesh for the density and further k-points of its own for the field's response): 54 s on 16 vCPUs (AMD EPYC).", "phonopy, phonon spectrum and thermal properties from given force constants (10 atoms): 2 s on 4 vCPUs (AMD EPYC).", "phonopy, phonon density of states from given force constants (10 atoms): 2 s on 4 vCPUs (AMD EPYC).", "phonopy, phonon dispersion from given force constants (10 atoms): 2 s on 4 vCPUs (AMD EPYC).", "Together these used 13 vCPU-hours."]}}